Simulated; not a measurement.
{"molecule": "SeCl(NEtMe)", "what": "The cross section and rate for the ionisation of chloro(ethylmethylamido)selenium by electrons, with its polarisability, in the gas", "formula": "C3H8ClNSe", "ligands": {"NEtMe": "ethylmethylamido"}, "about": "Each species is calculated as one molecule in vacuum, in its lowest form found. Molecules are chosen to fill series, and some have never been made.", "series": ["The ions of MCl(NEtMe), in the gas", "The ions of Se(NEtMe)X, in the gas", "The ions of SeClX, in the gas", "The ions of SeCl₂₋ₙ(NEtMe)ₙ, in the gas"], "method": {"structure": "The lowest form found of the neutral, a singlet, from starts that the learned potential OrbMol-v2 proposed. It was relaxed in ωB97X-D3(BJ), in PySCF.", "cross_section": "The binary-encounter-Bethe (BEB) model of Kim and Rudd (Phys. Rev. A 50, 3954), a formula with no fitted constant, on the binding and kinetic energies of Hartree–Fock orbitals from PySCF 2.15.1. Those are in def2-TZVP. The level with the largest share (94%) of the orbital that ωB97X-D3(BJ)'s ion lacks is moved to ωB97M-V's vertical ionisation energy, as is any that lies above that, and the others keep Hartree–Fock's energies, which are often too deep. The rates depend strongly on those levels, so they're rougher than the peak. It's the total over all the ions that a collision gives, but leaves out excitation followed by autoionisation. Orbitals of like energies are listed together. Atoms beyond Ne have that basis uncontracted, and SBKJC core potentials, after Huo and Kim (Chem. Phys. Lett. 319, 576). Ionisation from those cores is left out.", "on_G₀W₀'s_levels": "The same sum, on ωB97X-D3(BJ)'s orbitals in that basis, with their binding energies from PySCF's G₀W₀ (density-fitted, by analytic continuation), and with no level moved. Each estimates a band of the photoelectron spectrum, without spin–orbit coupling, though beyond about 20 eV a real band often breaks up into satellites. Levels that DFT puts deeper than 40 eV only keep DFT's energies, and are marked so. A level's make-up is Löwdin's, in the free atoms' orbitals.", "dipole_and_polarisability": "ωB97M-V without its VV10 term, in PySCF, with all electrons in x2c-TZVPPall and diffuse functions. The polarisability is the electronic part alone, from the dipole in small static fields."}, "checks_against_measurements": ["On 13 measured peak cross sections of main-group molecules (etchants, CO2 and halides of Si, Ga, Ge and Sn), BEB on Hartree–Fock's levels is off by a mean of 1.54 Å² (20.6%), and it misses the limits that were set beforehand (20% in values, 50% in their differences, and 85% of those with the right sign). Its mean signed error is -9.8%, and its largest is 3.71 Å². Its differences between related molecules are 38% off, and 10 of the 11 that are clearly not zero have the right sign. On those 13, BEB on G₀W₀'s levels is off by 22.7%, and misses the limits too. On 7 more (alcohols, oxides of nitrogen and C2H2), which are too few to judge, the two are off by 12.5% and 20.6%, or 16.1% and 19.5% with a rough value for SiMe4.", "The rates, and the cross sections away from the peak, aren't checked.", "On 240 measured photoelectron bands up to 20 eV, of 50 small closed-shell molecules with no metal (matched in order), G₀W₀ is off by a mean of 0.24 eV (1.6%) and at most 1.0 eV, which passes the limit of 3% that was set beforehand. On 58 measured first bands of closed shells, many with heavy atoms, G₀W₀ is off by a mean of 0.15 eV (1.3%) and at most 0.5 eV, which passes the limit of 3% that was set beforehand. Radicals' aren't checked.", "On 16 measured polarisabilities (of hydrides, halides, three metallocenes and OsO4), ωB97M-V is off by a mean of 0.31 Å³ (3.6%), which passes the limit of 6% that was set beforehand, as do its trends. It had no case like this one, so this counts as unchecked."], "vertical_ionisation_energy_eV": {"ωB97M-V": 8.68, "PBE0-D3(BJ)": 8.51, "r²SCAN-D4": 8.39, "B2GP-PLYP-D3(BJ)": 8.59, "CCSD(T)": 8.68}, "Hartree–Fock_orbitals_[binding_eV,kinetic_eV,electrons]": [[9.3, 21.0, 2, "moved to the ionisation energy"], [10.6, 40.4, 2], [11.9, 26.4, 2], [12.9, 21.9, 2], [13.1, 24.3, 2], [13.9, 30.1, 2], [14.0, 34.0, 2], [14.2, 28.5, 2], [15.0, 28.8, 2], [16.0, 26.3, 2], [17.0, 29.5, 2], [17.6, 31.6, 2], [17.9, 24.9, 2], [21.2, 32.3, 2], [24.1, 33.0, 2], [25.6, 28.3, 2], [27.9, 36.3, 2], [29.6, 15.3, 2], [33.9, 43.0, 2], [306.2, 435.9, 6], [424.5, 602.0, 2]], "BEB_cross_section_Å²": {"10 eV": 0.317, "12 eV": 0.937, "15 eV": 2.6, "20 eV": 6.35, "30 eV": 11.8, "50 eV": 16.2, "70 eV": 17.1, "100 eV": 16.5, "200 eV": 12.9, "500 eV": 7.44, "1000 eV": 4.48}, "its_peak": {"eV": 72, "Å²": 17.1}, "BEB_rate_coefficient_for_Maxwellian_electrons_m³_per_s": {"kT = 2 eV": {"value": 5.3e-16, "with_the_methods'_highest_and_lowest_ionisation_energies": [5.3e-16, 6.1e-16]}, "kT = 3 eV": {"value": 3.8e-15, "with_the_methods'_highest_and_lowest_ionisation_energies": [3.8e-15, 4.2e-15]}, "kT = 5 eV": {"value": 2.4e-14, "with_the_methods'_highest_and_lowest_ionisation_energies": [2.4e-14, 2.5e-14]}, "kT = 10 eV": {"value": 1.2e-13, "with_the_methods'_highest_and_lowest_ionisation_energies": [1.2e-13, 1.2e-13]}}, "on_G₀W₀'s_levels": {"G₀W₀_levels_[binding_eV,kinetic_eV,electrons,make-up]": [[8.8, 21.6, 2, "75% Se 4p, 21% Cl 3p"], [9.6, 41.4, 2, "59% N 2p"], [11.2, 26.6, 2, "76% Cl 3p"], [11.9, 21.7, 2, "78% Cl 3p"], [12.5, 26.6, 2, "26% C 2p, 23% H 1s"], [13.1, 29.7, 2, "42% C 2p, 31% H 1s"], [13.2, 35.5, 2, "67% C 2p, 22% H 1s"], [13.5, 27.7, 2, "38% C 2p, 26% H 1s"], [14.1, 28.9, 2, "40% C 2p, 25% H 1s"], [15.1, 26.8, 2, "58% C 2p, 31% H 1s"], [15.7, 30.3, 2, "40% C 2p, 20% N 2p"], [16.2, 32.2, 2, "49% C 2p, 25% N 2p"], [16.5, 25.2, 2, "50% C 2p, 21% H 1s"], [19.1, 34.0, 2, "23% H 1s, 21% C 2p"], [21.5, 36.0, 2, "34% C 2s, 28% H 1s"], [22.5, 26.1, 2, "26% Se 4s"], [24.5, 37.2, 2, "52% C 2s, 24% H 1s"], [25.1, 16.3, 2, "67% Cl 3s"], [28.8, 42.6, 2, "44% N 2s"], [280.2, 435.5, 6, "99% C 1s", "DFT's"], [393.3, 601.4, 2, "100% N 1s", "DFT's"]], "BEB_cross_section_Å²": {"10 eV": 0.333, "12 eV": 1.14, "15 eV": 3.34, "20 eV": 7.69, "30 eV": 13.8, "50 eV": 18.4, "70 eV": 19.1, "100 eV": 18.3, "200 eV": 14.2, "500 eV": 8.14, "1000 eV": 4.89}, "its_peak": {"eV": 69, "Å²": 19.1}, "BEB_rate_coefficient_for_Maxwellian_electrons_m³_per_s": {"kT = 2 eV": 6.4e-16, "kT = 3 eV": 4.7e-15, "kT = 5 eV": 2.9e-14, "kT = 10 eV": 1.4e-13}, "agreement": "Its first level, at 8.77 eV, is 1% above ωB97M-V's vertical ionisation energy. Its peak is 12% above that on Hartree–Fock's levels, and its rate at kT = 3 eV is 22% above theirs."}, "in_ωB97M-V": {"dipole_moment_D": 2.57, "mean_polarisability_Å³": 13.5}, "atoms_in_ωB97X-D3(BJ)_Å": "Se 0.000 0.000 0.000; Cl 0.121 2.173 -0.369; C -2.504 -0.728 -1.826; C -1.177 -0.420 -2.499; N -0.005 -0.669 -1.649; C 1.256 -0.575 -2.379; H -2.508 -1.751 -1.420; H -3.318 -0.642 -2.562; H -2.714 -0.029 -1.004; H -1.161 0.628 -2.857; H -1.052 -1.063 -3.387; H 1.237 -1.280 -3.225; H 1.426 0.444 -2.772; H 2.088 -0.839 -1.713", "run_times": ["ωB97X-D3(BJ) relaxations of a neutral species, with its vibrations, and its single points in four functionals and with spin–orbit coupling, and its ions at that structure, its Hartree–Fock orbitals and its dipole in small fields, in PySCF (14 atoms): 535 s on 8 vCPUs (AMD EPYC).", "ωB97X-D3(BJ) single points of a neutral and its cation, with the neutral's Hartree–Fock orbitals and G0W0 levels, in PySCF (14 atoms): 141 s on 4 vCPUs (AMD EPYC)."]}